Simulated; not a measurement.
{"property": "capture of carriers at a defect's level", "host": "monoclinic ZrO₂", "formula": "ZrO2", "space_group": "P2_1/c", "defect": "vanadium (V, which isn't a vacancy) on a site of Zr", "symbol": "V_Zr", "level": "(+2/+1)", "series": ["Capture at the levels of V_Zr in monoclinic ZrO₂", "Capture at the (+2/+1) level of V_Zr in monoclinic ZrO₂, alone and with a neighbouring defect", "Capture at the (+2/+1) level of defects on a site of Zr in monoclinic ZrO₂", "Capture at the (+2/+1) level of V on a cation's site, in several hosts"], "method": "Every value is calculated by DFT, and not measured, in our plane-wave PAW DFT code. Each is under its method's name: the screened hybrid HSE06; DD-r²SCAN, which is r²SCAN with a share of 1/ε∞ = 0.206 of unscreened exact exchange; the middle-range hybrid HISS; or plain r²SCAN, whose gap is too narrow. The cell has 144 sites, on r²SCAN's lattice, with one mean-value k-point and smooth cutoffs centred on 510 eV (HSE06 and HISS) and 540 eV (DD-r²SCAN and r²SCAN). Each charge's start came from a search of many sites, shapes and spins in r²SCAN and HSE06. HSE06 relaxed those starts. To find two states that a downhill path joins, one charge's structure is then given the other charge and relaxed. Each method relaxed both states at those spins, and followed each along the line through the minima, with closed shells kept unpolarised. Lower electronic states were searched for at both minima's structures, and not at the other points. The points take a looser SCF tolerance than the default, which moved a test's energy by under 0.2 meV. Where the carrier leaves its orbital on the defect, the difference of the two curves is extended as a straight line. Levels have Kumagai and Oba's correction (Phys. Rev. B 89, 195205), and count from that method's own band edges. The ions beyond the cell are added, as a second vibration that a point charge displaces, to the relaxation energies, Huang–Rhys factors, light, barriers and cross-sections. Cross-sections follow Alkauskas, Yan and Van de Walle (Phys. Rev. B 90, 075202), on each method's anharmonic curves. All take HSE06's electron–phonon coupling with the bands within 26 meV of the edge, uncorrected for the cell's charge, and a point charge's Sommerfeld factor at HSE06's harmonic mean mass. That analysis is by our own code. There is no spin–orbit coupling, dispersion term, vibrational entropy or narrowing of the gap by vibrations.", "lab_check": {"result": "This kind missed most of the marks that were set before it was compared with measurements. Only its levels passed. The figures are HSE06's, mostly for Si, Ge and GaN, and no gate oxide or silicon nitride was checked.", "levels": "Passed in HSE06 and DD-r²SCAN, and missed in the other two. 55 of 57 were found, and missed by 0.13 eV on average (10% of the gap), and by up to 0.67. DD-r²SCAN's missed by 0.13, HISS's by 0.18 and r²SCAN's by 0.28. Differences within a host missed by 0.14 eV, which is 90% of their mean size, though those over 0.2 eV had the right sign in 93% of pairs. The only three in oxides (Ga₂O₃ and ZnO) were all about 0.4 eV too shallow (34 to 71% of their depth). HSE06's gaps of GaN and AlN are 8% too narrow, and the other hybrids' 5 to 16% too wide. Oxides' gaps may be further off.", "relaxation_energies": "Missed. 20 were too large by 0.17 eV on average (53% of the measured mean), as an offset and not a factor, and the other hybrids' were larger still. In GaN about 0.07 eV of that comes from how the measured ones are defined. Changes within a host were good to 28%, and those over 0.1 eV had the right sign in 96% of pairs. Ten phonon energies were 37% too low, largely as they leave out the ions beyond the cell.", "light": "Missed. All 16 energies were too low, by 0.45 eV on average (17%; DD-r²SCAN's missed by 12% and HISS's by 11%) and by up to 1.3 in ZnO, though changes over 0.2 eV within a host all had the right sign. Ten widths in GaN were within 11% on average, but their order was unreliable.", "cross_sections": "Missed badly. 30 of 44 got a value. The 16 that release under three times their relaxation energy were off by a median factor of 10, and by up to 10⁵. The other 14 were off by a median factor of about 6,000, and by up to 10¹⁰ or more, nearly all too low, as were all 7 at attractive centres.", "barriers": "Missed. The cross-sections' own had a value for only 11, which missed by 0.02 eV on average, or as much as their size. Of the 16 classical barriers on the curves, 8 were under 0.1 eV, and the rest were 0.12 to 2.3 eV. So a high barrier or a small cross-section here doesn't show that the real capture is slow."}, "known_error": "A random sample, of 69 levels of 25 defects, was repeated in HSE06 in a cell about twice as large, at one k-point. In gaps over 2 eV the levels moved by 0.3% of the gap on average, the relaxation energies by 1.5% of their mean and the barriers by 5% of theirs. In narrower gaps those were 1.3%, 7% and 27%, the last mostly in a few cases. Cross-sections typically moved under twofold, but at worst by over 10⁵ (in Ge). By the later, fuller set of those repeats, about one in nine distances between the minima, and one in seven Huang–Rhys factors, moved by 10% or more. Searching 26 crossings in all coordinates changed their barriers by about 20% of their mean, and lowered 5 by over 0.1 eV. In a small cell, VASP's HSE06 repeated 172 sums of the two relaxation energies to 0.3% of their mean in the wider gaps, and to 0.5% in the narrower. In one more it ended in another electronic state, and was 55% higher. A barrier that rests on an extended curve is rough. Searching 47 defects again, with three times the random moves, found a state that was over 0.1 eV lower at 5 of their 154 stable charges (3%), all in oxides.", "definitions": "Q is the mass-weighted distance along the straight line from the higher charge's minimum (x = 0) to the lower's (x = 1). A charge's relaxation energy is its energy at the other's structure above its own minimum. Its phonon energy is from the cell's curvature along Q about that minimum, and its Huang–Rhys factor counts the phonons in its relaxation. A barrier on the curves is the least classical energy at which the two states meet, with the carrier at its band's edge. Tunnelling or a crossing off the line can make a real activation energy far lower, and a repulsive centre's field adds to it. Marcus's is (released − λ)²/4λ, for the mean relaxation energy λ, where the two are within twofold. A capture is inverted if it releases more than the final charge's relaxation energy. Light's energies are vertical ones, between the level and that band's edge. They're given where they lie in the gap and both charges keep the carrier on the defect, and don't show that it glows. A width is at half height, for a Gaussian. It takes one vibration along the line for all those in the cell, and so is narrower than they would give wherever soft and stiff ones both take part. A cross-section is for direct capture by many phonons alone, into one final structure, and is the coefficient over √(3kT/m), with the density-of-states mass. It leaves out capture through excited or hydrogen-like states, other vibrations, Auger capture and light, so a real one can be far larger. The carrier is taken to be in its band, though many oxides trap holes by themselves. A host's atom between the sites, with an empty site beside it, has sometimes just swung aside by about 1 Å, with its bonds whole. A small v is a vacancy.", "notes_with_values_in_HSE06_unless_they_name_another_method": ["In this host HSE06 traps a hole with no defect, about 0.18 eV from its band's edge. So a defect binds one only by as much as its level is deeper than that.", "Some of these results are doubtful; see the notes after them."], "band_gap_eV": {"HSE06": 5.29, "DD-r²SCAN": 6.01, "HISS": 6.14, "r²SCAN": 4.15}, "level_above_valence_band_eV": {"HSE06": 0.43, "DD-r²SCAN": 0.83, "HISS": 0.9, "r²SCAN": -0.17}, "distance_between_the_minima_u½Å": {"HSE06": 2.5, "DD-r²SCAN": 2.55, "HISS": 2.64, "r²SCAN": 2.21}, "longest_move_of_an_atom_Å": {"HSE06": 0.18, "DD-r²SCAN": 0.16, "HISS": 0.15, "r²SCAN": 0.17}, "part_of_each_relaxation_energy_from_ions_beyond_the_cell_eV": 0.27, "states": [{"charge": 2, "net_spin_μB": 1, "structure_in_HSE06": "One V lies on a 7-fold site of Zr, with 6 O at 1.70 to 2.36 Å.", "relaxation_is_a_rough_one_from_an_extended_curve_in": "HSE06, DD-r²SCAN and r²SCAN", "relaxation_energy_eV": {"HSE06": 1.04, "DD-r²SCAN": 1.16, "HISS": 1.3, "r²SCAN": 0.86}, "phonon_energy_meV": {"HSE06": 33, "DD-r²SCAN": 34, "HISS": 35, "r²SCAN": 29}, "Huang_Rhys_factor": {"HSE06": 26.0, "DD-r²SCAN": 29.0, "HISS": 32.0, "r²SCAN": 23.0}}, {"charge": 1, "net_spin_μB": 0, "structure_in_HSE06": "One V lies on a 7-fold site of Zr, with 6 O at 1.69 to 2.41 Å.", "relaxation_energy_eV": {"HSE06": 1.26, "DD-r²SCAN": 1.32, "HISS": 1.42, "r²SCAN": 1.02}, "phonon_energy_meV": {"HSE06": 38, "DD-r²SCAN": 38, "HISS": 39, "r²SCAN": 36}, "Huang_Rhys_factor": {"HSE06": 30.0, "DD-r²SCAN": 31.0, "HISS": 33.0, "r²SCAN": 24.0}}], "electron_capture": {"reaction": "V_Zr(+2) + e⁻ → V_Zr(+1)", "centre": "attractive", "energy_released_eV": {"HSE06": 4.86, "DD-r²SCAN": 5.18, "HISS": 5.24, "r²SCAN": 4.32}, "barrier_rests_on_an_extended_curve_in": "r²SCAN", "barrier_on_the_curves_eV": {"HSE06": "over 2.5", "DD-r²SCAN": "over 2.5", "HISS": "over 2.5", "r²SCAN": "over 2.5"}, "Marcus's_barrier_eV": {"HSE06": "over 2.5", "DD-r²SCAN": "over 2.5", "HISS": "over 2.5", "r²SCAN": "over 2.5"}, "emitted_light_eV": {"HSE06": 3.6, "DD-r²SCAN": 3.86, "HISS": 3.81, "r²SCAN": 3.31}, "its_width_at_0_K_eV": {"HSE06": 0.58, "DD-r²SCAN": 0.59, "HISS": 0.6, "r²SCAN": 0.56}, "doubts_on_the_cross_section": "In HSE06 the capture releases over three times its relaxation energy, where one vibration gives far too little, and other routes usually take over. The coupling along the line is very weak, as it is where symmetry forbids it, so other vibrations, or a band just past the edge, may carry the capture. An attractive centre often captures much faster through its hydrogen-like states.", "direct_multiphonon_cross_section_at_300_K_cm²": {"HSE06": "under 1e-24", "DD-r²SCAN": "under 1e-24", "HISS": "under 1e-24", "r²SCAN": "under 1e-24"}, "in_HSE06": {"coupling_eV_per_u½Å": 0.0032, "coupling_taken_at": "V_Zr(+2)", "Sommerfeld_factor_at_300_K": 19.0}}, "hole_capture": {"reaction": "V_Zr(+1) + h⁺ → V_Zr(+2)", "centre": "repulsive", "energy_released_eV": {"HSE06": 0.43, "DD-r²SCAN": 0.83, "HISS": 0.9, "r²SCAN": -0.17}, "barrier_rests_on_an_extended_curve_in": "DD-r²SCAN and r²SCAN", "barrier_on_the_curves_eV": {"DD-r²SCAN": 0.03, "HISS": 0.04}, "Marcus's_barrier_eV": {"HSE06": 0.12, "DD-r²SCAN": 0.03, "HISS": 0.04, "r²SCAN": 0.33}, "absorbed_light_that_frees_the_carrier_eV": {"HSE06": 1.69, "DD-r²SCAN": 2.15, "HISS": 2.32, "r²SCAN": 0.85}, "direct_multiphonon_cross_section_at_300_K_cm²": {"HSE06": 3.8e-19, "DD-r²SCAN": 7.3e-18, "HISS": 5.5e-18, "r²SCAN": 4.1e-23}, "its_range_among_the_hybrids_in_decades": 1.3, "in_HSE06": {"coupling_eV_per_u½Å": 0.016, "coupling_taken_at": "V_Zr(+2)", "Sommerfeld_factor_at_300_K": 0.0033, "coefficient_at_300_K_cm³_per_s": 2.4e-12, "cross_section_cm²": {"150 K": 1.9e-20, "450 K": 1.7e-18}, "its_activation_energy_near_300_K_eV": 0.11}}, "agreement_between_methods": {"the_level_lies": {"in the gap's lower half": "HSE06, DD-r²SCAN and HISS", "outside the gap": "r²SCAN"}, "the_lower_barrier_on_the_curves_is": {"the hole's": "HSE06, DD-r²SCAN, HISS and r²SCAN"}, "the_electron's_capture_is": {"inverted": "HSE06, DD-r²SCAN, HISS and r²SCAN"}, "the_hole's_capture_is": {"not inverted": "HSE06, DD-r²SCAN, HISS and r²SCAN"}, "range_of_λ_among_the_hybrids_as_percent_of_its_mean": 17}, "atoms_in_HSE06": {"orbital_that_takes_the_carrier": "By Löwdin's projections at x = 0.5 and one k-point, which can make like atoms differ, it has 61% on O7 (mostly p), 10% on O3 (mostly p) and 9% on O8 (mostly p), and 3% on the half of the atoms that is furthest from the defect.", "bonds_and_near_distances_that_change_most_Å_from_+2_to_+1": ["O3–Zr5 2.888 → 2.710", "O7–Zr2 2.214 → 2.046", "O7–Zr3 2.224 → 2.138", "Zr1–O3 2.347 → 2.262", "O7–Zr4 2.152 → 2.071", "Zr4–O9 2.101 → 2.176"], "columns": "atom | place at x = 0, in Å from the defect's middle | move to x = 1, in Å | moments at x = 0 and 1, in μB | Bader charges likewise", "nearest_atoms": ["V1 | 0.00 0.00 0.00 | 0.00 0.01 0.04 | -0.01 0.00 | 2.44 2.43", "O1 | -0.73 -1.28 0.84 | -0.08 0.03 -0.02 | 0.02 0.00 | -1.09 -1.08", "O2 | -1.35 1.06 -0.16 | -0.01 0.02 -0.03 | 0.00 0.00 | -1.12 -1.14", "O3 | 0.91 0.95 1.30 | -0.07 0.16 -0.02 | 0.12 0.00 | -1.19 -1.25", "O4 | -0.53 -0.61 -1.73 | -0.01 0.01 0.00 | 0.00 0.00 | -1.25 -1.25", "O5 | 1.63 -1.07 -0.70 | -0.03 0.05 0.01 | 0.02 0.00 | -1.33 -1.33", "O6 | 1.31 1.59 -1.14 | 0.03 0.02 -0.03 | 0.00 0.00 | -1.35 -1.35", "O7 | 1.58 -1.26 2.02 | -0.09 -0.04 0.01 | 0.72 0.00 | -0.87 -1.33", "Zr1 | 2.43 2.55 0.51 | -0.02 -0.01 -0.01 | 0.00 0.00 | 2.74 2.74", "Zr2 | -0.23 -2.23 2.86 | 0.07 0.03 0.00 | 0.00 0.00 | 2.74 2.72", "Zr3 | 2.47 -2.64 0.52 | -0.06 0.05 0.08 | 0.00 0.00 | 2.73 2.75", "Zr4 | 2.06 0.43 3.25 | -0.04 -0.09 -0.07 | 0.00 0.00 | 2.73 2.73", "Zr5 | -0.30 3.09 2.82 | 0.03 -0.03 -0.02 | 0.00 0.00 | 2.71 2.71", "O8 | 3.19 -3.27 2.46 | 0.08 -0.10 -0.02 | 0.08 0.00 | -1.30 -1.33", "O9 | 2.79 1.12 5.10 | -0.01 -0.03 -0.03 | 0.00 0.00 | -1.34 -1.34"]}, "curves_in_HSE06": {"columns": "x | Q in u½Å | the cell's energy in eV above its own minimum, of V_Zr(+2) | of V_Zr(+1). Brackets mark a point that the curve leaves out, as one charge's electrons are changing their state there or before it, and a dash one that wasn't obtained.", "points": ["-1.74 | -4.36 | 2.598 | 6.472", "-1.28 | -3.21 | 1.400 | 4.689", "-0.84 | -2.11 | 0.602 | 3.179", "-0.41 | -1.03 | 0.144 | 1.932", "0.00 | 0.00 | 0.000 | 0.994", "0.25 | 0.63 | 0.052 | 0.568", "0.50 | 1.25 | 0.204 | 0.256", "0.75 | 1.88 | 0.442 | 0.065", "1.00 | 2.50 | (0.595) | 0.000", "1.37 | 3.42 | (0.730) | 0.147", "1.74 | 4.35 | (1.170) | 0.611", "2.11 | 5.27 | (1.944) | 1.412", "2.48 | 6.21 | (3.115) | 2.616"]}, "host_crystal": {"primitive_cell_Å": ["5.1534 0.0000 -0.0098", "0.0000 5.2249 0.0000", "-0.8617 0.0000 5.2606"], "supercell_matrix": [[-1, -2, -1], [1, -2, 1], [-2, 1, 1]], "nearest_image_Å": 12.5, "means_over_directions_in_r²SCAN": {"optical_permittivity": 4.86, "static_permittivity": 20.1, "mean_longitudinal_optical_phonon_meV": 87}, "masses_of_one_band_and_valley_in_HSE06": {"electron": {"density_of_states": 3.1, "harmonic_mean": 1.4}, "hole": {"density_of_states": 3.3, "harmonic_mean": 2.6}}}, "notes_on_the_results": {"notes_with_values_in_HSE06_unless_they_name_another_method": ["The search for starts, in HSE06 or r²SCAN, met a state well under its own lowest V_Zr(+2), at this charge or another, in which the host had rearranged further or another defect had formed. That state wasn't taken as a start.", "In r²SCAN the level lies outside the gap, so one of the two charges would give up its carrier to a band.", "With no defect, this host traps two holes in HSE06 as an O–O bond, and this level is little deeper than that, if at all. "]}, "run_times": ["HSE06 relaxation and search for lower electronic states in our DFT code, 3 runs (144 atoms): 24 to 27 s each on one H100.", "HSE06 in our DFT code: both charges' relaxations, the points of both curves, and the searches for lower electronic states (144 atoms): 199 s on one H100.", "HSE06 relaxation of the perfect supercell, and band edges in the primitive cell, in our DFT code (144 atoms): 16 s on one H200.", "HSE06 electron–phonon couplings with the band edges in our DFT code (144 atoms): 90 s on one H100.", "DD-r²SCAN in our DFT code: both charges' relaxations, the points of both curves, and the searches for lower electronic states (144 atoms): 240 s on one H100.", "DD-r²SCAN relaxation of the perfect supercell, and band edges in the primitive cell, in our DFT code (144 atoms): 24 s on one H200.", "HISS in our DFT code: both charges' relaxations, the points of both curves, and the searches for lower electronic states (144 atoms): 293 s on one H100.", "HISS relaxation of the perfect supercell, and band edges in the primitive cell, in our DFT code (144 atoms): 33 s on one H200.", "r²SCAN in our DFT code: both charges' relaxations, the points of both curves, and the searches for lower electronic states (144 atoms): 980 s on 32 vCPUs (AMD EPYC 9755).", "r²SCAN relaxation of the perfect supercell, and band edges in the primitive cell, in our DFT code (144 atoms): 12 s on 32 vCPUs (AMD EPYC)."]}